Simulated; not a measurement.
{"formula": "Mg3Ag7In2", "space_group": "I4/mmm", "property": "orbital make-up of the electronic states", "method": {"name": "r²SCAN, with Löwdin's projections of the states", "program": "our DFT code", "known_error": "In our tests on 61 crystals, our DFT code and VASP agreed within 0.05 eV on a centre and 1 point on a share nine times in ten, but another choice of orbitals often changes a share by 10 to 60% of itself, and typically moves a centre by 0.1 eV, or by 0.3 for an early metal's d and 0.7 for a metal's p."}, "notes": ["Our DFT code projects the states on free atoms' orbitals, made orthogonal by Löwdin's method, and our own script averages over energy, so counts and shares are approximate.", "A shell's centre is the mean energy of the middle 80% of its filled states, over all its element's atoms, and its marks are the means around their 10% and 90% points. Its count includes its share of the bonds, so a formally empty shell has one too.", "Energies are from the Fermi level, and states are counted down to −12 eV, or −17 for In 5s and In 5p. A shell may have gaps between its marks, so its centre is a mean and needn't be a level. Weight in a distant band can pull a mark far out, and the centre too.", "Densities of states are of both spins, and are converged to about 5%, except beside narrow peaks and in dips. Those at the Fermi level are averaged over about 0.1 eV, so beside a steep edge they take in its tail.", "These states are calculated without spin–orbit coupling, which would split In 5p."], "caution": "Some of these results are doubtful; see the notes after them.", "structure": {"cell": {"a": 4.732, "c": 19.647}, "sites": [["Mg", "2a", 0, 0, 0], ["Mg", "4e", 0, 0, 0.3374], ["Ag", "2b", 0, 0, 0.5], ["Ag", "4d", 0, 0.5, 0.25], ["Ag", "8g", 0, 0.5, 0.0805], ["In", "4e", 0, 0, 0.1656]], "relaxed_in": "r²SCAN", "starting_structure": "a calculated one from the Alexandria database"}, "values": {"filled_shells": {"Ag 4d": {"electrons_per_atom": 9.8, "centre_eV": -5.31, "lower_mark_eV": -6.2, "upper_mark_eV": -4.1}, "In 5s": {"electrons_per_atom": 1.5, "centre_eV": -6.12, "lower_mark_eV": -8.4, "upper_mark_eV": -1.5}, "In 5p": {"electrons_per_atom": 3.2, "centre_eV": -3.06, "lower_mark_eV": -6.4, "upper_mark_eV": -0.6}}, "states_at_the_fermi_level_per_eV_per_atom": 0.25, "mean_states_per_eV_per_atom_in_ranges_from_the_fermi_level": {"−1.5 to 0 eV": 0.28, "−0.3 to 0 eV": 0.26, "0 to 0.3 eV": 0.23, "0 to 1.5 eV": 0.21}, "shares_at_the_fermi_level_percent": {"In 5p": 34, "Ag 4d": 8, "In 5s": 5, "the rest": 52}, "states_at_the_fermi_level_per_eV_per_atom_of_its_element": {"Ag 4d": 0.034, "In 5s": 0.075, "In 5p": 0.5}}, "ground_state": {"method": "r²SCAN", "program": "our DFT code", "energy_above_hull_meV_per_atom": 1, "magnetic_order": "none"}, "notes_on_the_results": {"notes": ["Within 1.5 eV of the Fermi level the density of states, per eV and atom and averaged over about 0.1 eV, is highest (0.31) at −1.05 eV. Within 1.5 eV of the Fermi level it is lowest (0.19) at +1.15 eV.", "The rest of the states lies in shells that aren't named, such as most elements' outer s, or in no orbital, as between the atoms. At the Fermi level it is so large that the named shells are a poor description. Most metals' empty p shells aren't projected on, so their neighbours' counts and shares take in part of that weight."]}, "run_times": {"this_property": ["Our DFT code, r²SCAN single point with density of states (12 atoms, 8×8×8 k-mesh, 14×14×14 k-mesh for the density of states): 34 s on 16 vCPUs (AMD EPYC)."]}}